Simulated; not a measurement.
{"formula": "KAgMoCl6", "space_group": "P-31c", "property": "magnetic ground state among collinear orders", "method": {"name": "r²SCAN+U+rVV10 (U = 2.7 eV on Mo)", "program": "dft", "known_error": "On oxides and halides with a U in our tests, it told rightly whether a magnet has a net moment or is an antiferromagnet in 158 of 184, missed measured ordered moments by 0.3 μB on average, and gave an order to 10 of 11 that really have none. Its competing phases and elements may have used any of our builds. Put on one zero, their energies agreed within 0.13 meV per atom in nine of ten, but about one magnetic run in fifty ended in another state."}, "notes": ["The moments are spins alone, and a site's is that within a sphere whose radius is about 0.4 of its atom's shortest bond. That holds only a third to three quarters of a 4d or 5d ion's spin."], "caution": "Some of these results are doubtful; see the notes after them.", "structure": {"cell": {"a": 6.755, "c": 12.672}, "sites": [["K", "2b", 0, 0, 0], ["Ag", "2c", "1/3", "2/3", 0.25], ["Mo", "2d", "2/3", "1/3", 0.25], ["Cl", "12i", 0.0357, 0.3844, 0.64]], "relaxed_in": "r²SCAN+U+rVV10 (U = 2.7 eV on Mo)", "starting_structure": "a calculated one from the Alexandria database"}, "values": {"magnetic_order": "ferromagnetic", "kind_of_order_is_decided_in_this_method": false, "net_moment_μB_per_formula_unit": 2.0, "magnetisation_T": 0.093, "site_moments_μB": {"Ag": -0.04, "Mo": 1.54}, "list_of_orders": [{"order": "parallel spins", "energy_meV_per_magnetic_atom": 0}, {"order": "spins opposed in none of the Mo–Mo pairs at 6.76 Å and half at 7.44 Å", "energy_meV_per_magnetic_atom": 0.4}, {"order": "spins opposed in none of the Mo–Mo pairs at 6.76 Å and all at 7.44 Å", "energy_meV_per_magnetic_atom": 0.7}, {"order": "spins opposed in 2/3 of the Mo–Mo pairs at 6.76 Å and 1/3 at 7.44 Å", "energy_meV_per_magnetic_atom": 2.3}]}, "ground_state": {"method": "r²SCAN+U+rVV10", "program": "dft", "energy_above_hull_meV_per_atom": 62}, "notes_on_the_results": {"notes": ["By their coarse meshes of k-points, the list's energies can be several meV off.", "The magnetic order is undecided, since the lowest states are too close to rank with confidence. One of them has opposed spins and no net moment, and the values are for another.", "This is the lowest state found from seven collinear starts. The list's distances and energies, per Mo, are from rougher runs with fewer k-points, on the structure relaxed from parallel spins. With the full k-points, and relaxed only where that promised a gain, the best other state lies 0.4 meV per Mo higher. The gap depends on the order: in r²SCAN+U+rVV10 and on the same k-points, another state, with opposed spins and no net moment, has a gap that is 0.06 eV wider. In the rougher runs, an opposed order at +2.6 meV per Mo has a gap in r²SCAN+U+rVV10 that is 0.28 eV wider than parallel spins'. The list leaves out further states, from +2.4 up.", "The electrons with a U may settle in several states, and this is the lowest that a search found in this cell.", "The gap in r²SCAN+U+rVV10 may be too narrow, but a U on Mo or W can also open a gap in a crystal that is really a metal."]}}